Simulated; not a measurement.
{"formula": "GaAlS2", "space_group": "C2/c", "property": "spin–orbit splittings at the band edges", "method": {"name": "r²SCAN with spin–orbit coupling", "program": "dft", "known_error": "In our tests on 11 semiconductors with no atom heavier than tellurium, r²SCAN's split-off energies were typically 5% under the measured ones (in Carrier and Wei, arXiv:cond-mat/0403409), while its gaps are usually too narrow, and its spin splittings have had only one test against measurement (Sakano et al., arXiv:1205.3005)."}, "notes": ["The bands, and so the gap, were made self-consistent with spin–orbit coupling, with no atom moved.", "The crystal has an inversion, which with time reversal keeps every level twofold, so no band's spins are split.", "Coordinates of k are in the reciprocal axes of the conventional cell.", "The remaining notes are on the crystal's structure and ground state.", "The gap in r²SCAN+rVV10 is typically 20 to 30% too narrow, by our tests."], "values": {"r²SCAN_gap_without_the_coupling_eV": 1.93, "r²SCAN_gap_with_the_coupling_eV": 1.92, "valence_top_at": "Γ", "conduction_bottom_at": "near k = (0.29, 0, −0.46)", "valence_spin_splitting_meV": 0, "valence_spin_splitting_coefficient_α_eV_Å": 0, "conduction_spin_splitting_meV": 0, "conduction_spin_splitting_coefficient_α_eV_Å": 0}, "structure": {"cell": {"a": 10.19, "b": 10.143, "c": 14.58, "beta": 98.09}, "sites": [["Ga", "8f", 0.0732, 0.2166, 0.384], ["Ga", "8f", 0.2341, 0.111, 0.8806], ["Al", "8f", 0.1026, 0.1981, 0.6603], ["Al", "8f", 0.1423, 0.4471, 0.8409], ["S", "4e", 0, 0.4249, 0.25], ["S", "4e", 0, 0.9387, 0.25], ["S", "8f", 0.0519, 0.3083, 0.9354], ["S", "8f", 0.2275, 0.0894, 0.5691], ["S", "8f", 0.2457, 0.1838, 0.2458]], "relaxed_in": "r²SCAN+rVV10", "starting_structure": "a calculated one from the Alexandria database"}, "ground_state": {"method": "r²SCAN+rVV10", "program": "dft", "energy_above_hull_meV_per_atom": 167, "magnetic_order": "none"}, "notes_on_the_results": {"notes": ["Without the coupling, neither edge is a threefold level that lies clear of the other bands, so no split-off energy is given."]}, "run_times": {"this_property": ["r²SCAN single point (32 atoms, 16 k-points): 19 s on 4 vCPUs (AMD EPYC).", "r²SCAN single point (32 atoms, 64 k-points): 17 s on 16 vCPUs (AMD EPYC).", "r²SCAN single point with band energies, 3 runs (32 atoms, 16 k-points): from 8 s (bands at 9 k-points) to 14 s (bands at 52 k-points) on 16 vCPUs (AMD EPYC), summing to 32 s.", "r²SCAN+SOC single point with band energies (32 atoms, 16 k-points, with a search for the band edges over many further k-points): 38 s on 16 vCPUs (AMD EPYC).", "Together these used 24 vCPU-minutes."]}}